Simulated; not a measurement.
{"formula": "ZrPd4Zn3", "space_group": "R-3m", "property": "optical response and colour of a metal", "method": {"name": "r²SCAN", "program": "dft", "known_error": "In our tests on 21 metals, its reflectance near 633 nm missed the measured one by 4 percentage points in the median, but by 19 to 28 in copper, TiN and AuAl₂, and in an earlier test by 38 in VN."}, "notes": ["The spectrum is that of independent particles, without local fields or spin–orbit coupling. The free electrons' damping isn't calculated, but taken as 0.1 eV. The transitions between bands are smeared by 0.1 eV, and their lifetimes, which would smooth peaks and dips, are left out.", "A reflectance is a flat surface's at normal incidence, and the colour is that of its mirror reflection in daylight. They and ε are means over polarisations. The film is free-standing and has that mean ε, and the sunlight is AM1.5G. The sphere is far smaller than the wavelength, and a value for a range is a mean over photon energy. The dip is the lowest clear local minimum from 390 to 750 nm, and its place is only rough.", "The lowest plasmon is taken as the first energy at which ε₁ rises through zero with an ε₂ under 2, or under 5 if that zero is sharp. The strongest peak of energy loss can lie far higher. Over 8 eV ε₁ often grazes zero, so the plasmon can be many eV wide, and another zero could have counted. Its energy hasn't been tested against measurement."], "structure": {"cell": {"a": 4.421, "c": 21.446}, "sites": [["Zr", "3a", 0, 0, 0], ["Pd", "6c", 0, 0, 0.1274], ["Pd", "6c", 0, 0, 0.382], ["Zn", "3b", 0, 0, 0.5], ["Zn", "6c", 0, 0, 0.2508]], "relaxed_in": "r²SCAN", "starting_structure": "a calculated one from the Alexandria database"}, "values": {"unscreened_plasma_energy_of_free_electrons_eV": 5.22, "least_unscreened_plasma_energy_over_polarisations_eV": 4.6, "polarisation_of_plasmon_and_onset": "across c", "lowest_plasmon_eV": 11.87, "interband_onset_eV": null, "reflectance_percent": {"450 nm": 47, "550 nm": 48, "633 nm": 48, "650 nm": 49}, "permittivity_at_633_nm": {"ε1": 2.0, "ε2": 15}, "dip_in_reflectance": {"wavelength_nm": 580, "reflectance_percent": 46}, "interband_ε2": {"0.5 eV": 69, "0.75 eV": 47, "1 eV": 26, "1.25 eV": 19, "1.5 eV": 12, "2 eV": 15, "3 eV": 14, "5 eV": 6.7}, "colour_CIELAB": {"L*": 75, "a*": -2, "b*": 0, "C*": 2}, "sunlight_absorbed_by_an_opaque_piece_percent": 40, "daylight_through_a_10_nm_film_percent": 28, "width_of_hyperbolic_range_eV": 0.0, "absorption_of_a_small_sphere_in_water_um2_per_um3": {"400 to 700 nm": 17, "700 to 1350 nm": 6.9}, "mean_interband_ε2_from_800_to_2500_nm": 33}, "ground_state": {"method": "r²SCAN", "program": "dft", "energy_above_hull_meV_per_atom": 39, "magnetic_order": "none"}, "notes_on_the_results": {"notes": ["The free electrons' plasma energy is 5.22 eV (5.5 across c and 4.6 along c). The plasmon is given for light polarised across c, where the crystal conducts best. That polarisation's ε₁ first rises through zero at 2.05 eV, but with an ε₂ of 11 that is too damped to count as a plasmon. The lowest zero that is sharp, or has little loss, is the plasmon at 11.87 eV.", "Up to 8 eV, the mean ε₂ of the transitions between bands has a local peak of 17 at 2.3 eV. For light polarised across c, the ε₂ of the transitions between bands is already over 1 at 0.3 eV, the lowest energy that is looked at, so no onset is given. A clear window, in which it stays under 1 just above the plasmon, is looked for only where the plasmon lies under 5 eV.", "At 633 nm, by axis, ε is −1.5 + 11i across c and 9.0 + 23i along c. Depending on the polarisation, it reflects 46% across c and 52% along c, a contrast of 6 points.", "The absorption of a small sphere of it in water has no strong, clear peak between 0.5 and 5 eV, but rises to 77 μm² per μm³ by 5 eV. The sphere's plasmon needs ε₁ near −3.5 and a small ε₂.", "From 1.52 eV to 2.05 eV, ε₁ is negative for one polarisation and positive for another, and that is the widest of several such stretches. But to count as hyperbolic it has to be larger in size than ε₂ in both, and no such range is 0.05 eV wide. Within that stretch it comes nearest at 1.74 eV, where ε is −5.4 + 11i across c and 7.3 + 15i along c."]}, "run_times": {"this_property": ["r²SCAN single point with independent-particle optics (8 atoms, 500 k-points, 125 bands, k·p interpolation between the k-points): 76 s on 4 vCPUs (AMD EPYC)."]}}